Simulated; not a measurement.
{"formula": "BaFe2IrO6(O2)", "space_group": "P-1", "property": "surface energy and work function", "of": {"face": "(0 1 0)", "termination": "Fe, with O at 0.45 Å beneath it as cut"}, "method": {"name": "r²SCAN on a slab", "program": "dft"}, "notes": ["The cut parts a slightly buckled plane of atoms, and a face that ends in the whole plane can have very different values.", "The cut breaks 11.8 Fe–O (1.82 to 1.91 Å) and 2.9 O–O (1.44 Å) bonds per nm², for the two new faces together.", "The slab is bare and stoichiometric. A learned potential (PET-OMat) chose its cut and starting positions, from which r²SCAN relaxed it, with its middle held.", "The values leave out spin–orbit coupling.", "The remaining notes are on the crystal's structure and ground state.", "Without a U, r²SCAN can turn an insulating oxide or halide with moments into a metal.", "The magnetic orders were compared without spin–orbit coupling, which is strong on Ir, and can change which is lowest.", "r²SCAN can give a metal moments that are too large, or that the real one lacks, and can choose the wrong order."], "caution": "Some of these results are doubtful; see the notes after them.", "structure": {"cell": {"a": 4.47, "b": 4.52, "c": 7.598, "alpha": 94.61, "beta": 90.35, "gamma": 91.75}, "sites": [["Ba", "1a", 0, 0, 0], ["Fe", "2i", 0.497, 0.483, 0.3152], ["Ir", "1b", 0, 0, 0.5], ["O", "2i", 0.209, 0.2316, 0.7007], ["O", "2i", 0.2104, 0.1857, 0.3114], ["O", "2i", 0.2944, 0.7042, 0.5004], ["O", "2i", 0.4858, 0.3826, 0.0583]], "relaxed_in": "r²SCAN", "starting_structure": "a calculated one from the Alexandria database", "slab": {"atoms": 72, "thickness_A": 13.5, "surface_cell": {"a": 7.6, "b": 8.94, "gamma": 89.7}}}, "values": {"surface_energy_J_per_m2": null, "work_function_eV": null}, "ground_state": {"method": "r²SCAN", "program": "dft", "energy_above_hull_meV_per_atom": 151, "magnetic_order": "ferrimagnetic", "kind_of_order_is_decided_in_this_method": false}, "notes_on_the_results": {"notes": ["More than 3.5 Å below the face, neighbouring atoms move 0.6 Å against each other as the slab relaxes, so it may no longer be a piece of this crystal. So its figures are unreliable, and none is given as a value.", "In r²SCAN+U (U = 2.5 eV on Fe) the crystal is a metal. Here it's relaxed and cut without the U, which our slabs keep only for closed shells, or for magnets with a clear gap. The slab's d or f electrons may still have settled in other orbitals than the crystal's, which isn't checked directly.", "The remaining notes are on the crystal's structure and ground state.", "The crystal's relaxation began in space group C2/m with 12 atoms in the primitive cell, and didn't keep that symmetry.", "The magnetic order is undecided, since the lowest states are too close to rank with confidence."], "on_the_method": {"known_error": "None applies, since it gives no value."}}, "run_times": {"this_property": ["The learned potential PET-OMat, first guess at the structure, which DFT may not use (24 atoms): 16 s on 4 vCPUs (Intel Xeon).", "The learned potential PET-OMat, screening and relaxations of candidate slabs, 4 runs: from 2.5 min (at most 96 atoms, 1 face) to 14 min (at most 96 atoms, 12 faces) on 16 vCPUs, summing to 24 min.", "r²SCAN relaxation in a fixed cell, 4 runs (spin-polarised, cell with vacuum): from 3.1 min (48 atoms, 40 k-points, 6 steps) to 5.1 min (96 atoms, 15 k-points, 8 steps) on 16 vCPUs (AMD EPYC), summing to 15 min.", "r²SCAN single point, 8 runs (spin-polarised): from 1.7 min (24 atoms, 756 k-points) to 7.5 min (96 atoms, 36 k-points, cell with vacuum) on 16 vCPUs, summing to 29 min.", "Together these used 18 vCPU-hours.", "These runs were for 4 cuts of its faces together."]}}